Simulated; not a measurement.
{"material": "amorphous SiO₂/largely crystalline HfO₂ with an oxide layer of 50% Eu and 50% Zr", "family": "dipole layers between amorphous silica and largely crystalline hafnia", "design": {"dopant": "Zr", "codopant": "Eu", "share": 50}, "added_cations_1e14_per_cm2": {"Eu": 3.63, "Zr": 3.63}, "method": "Learned potentials made this structure. NEP89 quenched the two films, and PET-MAD relaxed them, and then, with every mass set to 25 u, melted the middle of the stack at 5000 K, held it at 3200 K for 4.5 ps, cooled it to 1400 K in 9 ps and then to 100 K, and relaxed it. r²SCAN in VASP at 420 eV (PAW, Γ point, dipole correction) then relaxed it for up to 12 steps, towards 0.12 eV/Å. Atoms tagged 0 stayed where the potentials put them, and those tagged 2 moved as one body. A threshold shift is the vacuum step of a blank, which is the same stack with a layer of HfO₂, less this stack's. The learned potential is poor for open 4f shells, so it melted Y in place of Eu, and only the DFT relaxation tells the two apart. There Eu is trivalent, with its 4f electrons held in the core, so their levels are left out of the gap. Our DFT code has no PAW file of Eu, Gd or Yb with 4f in the core, so VASP calculated these cells. The undoped ones are our DFT code's.", "check_against_measurements": "This method missed its check: for six elements, differences between mean shifts were 0.32 V off, where 0.25 was allowed and predicting no change gives 0.44. That supports a large change's direction, and not its size. The other quantities are unchecked. No measured shift was compared for Eu. No measured shift was compared for Zr.", "limits": "There is no silicon channel, gate metal or fixed charge, and the layer was put at the interface by hand. The potentials have no explicit long-range electrostatics. PET-MAD's energies favour large dipoles more than r²SCAN's do, so it probably exaggerates differences between layers. The slab's free faces can set its gap. The melt's height is fixed by an assumed volume for each oxide, which the added thickness mostly repeats.", "note": "This is one small glass. Its step scatters from glass to glass by 0.6 to 1.2 V, depending on the layer, so only the mean of many is a prediction. A state's shares are of its weight inside VASP's PAW spheres, and another division would give other shares.", "zero_of_the_shifts": "The blank only adds HfO₂ to HfO₂, which should shift nothing, yet its vacuum step lies 0.26 ± 0.05 V from that of the stack with no layer, for an unknown cause. So the zero of these shifts is unsure by about that much, and those from the blank were mostly more negative than the measured ones.", "threshold_shift_of_all_cells_V": {"mean": -0.274, "standard_error": 0.07, "cells": 127, "mean_from_the_stack_with_no_layer": -0.013}, "r2SCAN": {"vacuum_step_hafnia_less_silica_eV": -1.13, "slab_gap_eV": 3.604, "highest_filled_state_shares": {"O": 0.91, "Si": 0.0, "Hf": 0.09, "Eu": 0.0, "Zr": 0.0}, "lowest_empty_state_shares": {"O": 0.25, "Si": 0.0, "Hf": 0.75, "Eu": 0.0, "Zr": 0.01}, "threshold_shift_V": -0.545, "largest_force_left_eV_per_angstrom": 0.112, "dopants": {"Eu": {"effective_coordination_number": 5.77, "oxygen_bond_angstrom": 2.32, "share_of_its_oxygens_on_Si": 0.64, "share_of_its_oxygens_on_Hf": 0.64}, "Zr": {"effective_coordination_number": 5.07, "oxygen_bond_angstrom": 2.079, "share_of_its_oxygens_on_Si": 0.45, "share_of_its_oxygens_on_Hf": 0.64}}, "Si_O_Si_bridges": 36, "oxygens_on_one_Si": 24, "O_O_bonds": 0}, "structure_from_the_learned_potentials": {"cell_angstrom": [10.5, 10.5, 29.0], "elements": "O O O Si O O O Si Si Si O O O O Si O O O O O O O O O O Si Si O O O Si Si O Si O O Si O O O Si Si Si O Si O O Si O O O O O O O O Si O Si O O Si Si O Si O Si Si O Si O O O Hf O O Hf O O Hf O O O Hf O O Hf Hf Hf O O Hf Hf O O O Hf Hf O O O O O O O Hf O Hf Hf Hf O O O O O O O Hf O O Hf O O Hf O Hf O O O Hf Hf O Hf O O O O O O O O Hf Hf O O Eu O O O Zr O Zr O Eu O O O Zr Eu O O O Eu O O Zr", "tags": "1001110110101101100000101001101011100010000010100111001000101100001101112212211111121222211122112122221221111212122211112211211111112121122221211111111111111111111111", "positions_angstrom": [[8.724, 7.705, 11.125], [8.244, 7.063, 5.084], [1.873, 1.411, 6.903], [3.351, 0.239, 13.649], [2.25, 9.754, 14.193], [2.398, 6.318, 10.066], [1.326, 9.439, 7.172], [5.523, 7.847, 12.328], [9.633, 2.618, 9.56], [7.905, 9.722, 8.379], [7.6, 2.397, 19.123], [9.821, 8.393, 6.362], [6.717, 9.016, 12.372], [8.191, 1.918, 9.904], [4.308, 3.884, 6.292], [10.418, 2.482, 10.987], [5.759, 2.96, 9.923], [9.495, 9.501, 8.709], [7.973, 9.884, 5.168], [5.726, 4.216, 5.569], [7.394, 2.097, 5.436], [3.8, 10.243, 7.397], [9.035, 8.554, 17.235], [7.485, 3.846, 7.485], [7.443, 5.798, 9.329], [7.238, 3.66, 5.872], [0.405, 1.994, 6.652], [0.633, 0.99, 12.994], [4.483, 8.419, 11.204], [1.698, 5.361, 7.639], [2.684, 0.167, 17.422], [2.68, 9.256, 8.02], [3.442, 3.776, 10.49], [3.13, 9.282, 11.084], [7.429, 3.832, 11.658], [7.784, 0.582, 7.498], [1.443, 4.853, 6.108], [3.001, 4.612, 5.598], [3.39, 0.153, 11.974], [8.394, 4.509, 5.094], [8.338, 4.94, 8.343], [3.43, 1.327, 7.293], [1.965, 6.646, 8.578], [0.536, 7.417, 8.635], [7.994, 9.114, 11.275], [4.382, 4.26, 7.896], [9.398, 4.228, 9.381], [0.031, 8.687, 7.765], [7.431, 8.528, 7.341], [2.621, 9.674, 9.607], [8.982, 10.05, 12.153], [3.313, 1.878, 13.881], [0.649, 3.451, 6.016], [0.347, 5.81, 5.305], [7.289, 9.651, 9.879], [4.195, 2.248, 6.205], [9.213, 5.822, 5.62], [9.158, 5.789, 7.247], [7.007, 2.481, 10.854], [9.852, 1.128, 5.772], [4.948, 7.638, 13.832], [10.25, 2.297, 12.651], [8.248, 0.815, 5.944], [3.086, 7.684, 7.959], [8.273, 8.459, 5.925], [10.147, 2.132, 8.048], [2.072, 6.64, 11.613], [4.318, 3.357, 9.237], [3.798, 1.894, 8.765], [7.953, 9.716, 16.991], [0.425, 3.522, 13.509], [6.332, 1.5, 11.967], [9.069, 0.986, 21.64], [5.146, 9.822, 22.341], [8.535, 0.739, 16.887], [3.872, 2.68, 23.539], [5.345, 6.143, 22.029], [2.54, 1.31, 16.275], [9.358, 7.836, 21.27], [0.519, 4.837, 18.492], [2.968, 4.342, 18.46], [6.957, 9.664, 18.32], [7.037, 9.5, 15.643], [2.765, 7.706, 23.285], [8.725, 2.183, 13.279], [0.977, 4.356, 21.846], [5.239, 2.61, 21.998], [7.699, 0.943, 23.177], [0.308, 6.352, 21.828], [0.731, 7.597, 14.237], [6.447, 7.109, 17.362], [0.142, 8.121, 16.146], [2.525, 4.359, 23.148], [3.326, 9.66, 23.734], [8.761, 3.892, 21.263], [6.944, 6.973, 20.879], [10.407, 2.554, 22.105], [2.872, 2.821, 19.696], [5.944, 8.091, 22.83], [6.794, 5.93, 23.526], [3.731, 4.263, 21.503], [6.26, 4.328, 21.622], [0.557, 3.933, 16.824], [8.659, 9.464, 23.139], [1.071, 8.301, 22.376], [7.315, 3.908, 13.88], [1.157, 6.308, 19.996], [4.617, 5.112, 17.56], [7.85, 5.76, 16.512], [7.92, 7.565, 22.7], [6.588, 4.306, 17.602], [9.068, 2.613, 23.658], [5.81, 1.586, 17.468], [1.394, 2.689, 23.711], [1.496, 6.114, 23.59], [1.049, 0.697, 22.17], [0.901, 3.148, 19.709], [6.15, 0.837, 19.37], [6.582, 2.121, 15.049], [5.512, 5.607, 19.447], [10.156, 9.793, 21.577], [3.799, 7.733, 21.627], [3.887, 7.714, 18.681], [7.602, 2.474, 16.941], [6.083, 10.5, 23.916], [7.352, 4.37, 19.649], [4.821, 10.488, 14.362], [8.916, 5.118, 18.551], [0.709, 9.325, 19.918], [1.85, 7.977, 19.023], [0.178, 5.626, 13.931], [0.98, 6.841, 17.575], [7.831, 4.256, 23.024], [1.678, 9.373, 17.324], [6.362, 0.882, 21.612], [5.461, 9.58, 20.252], [6.572, 5.521, 14.998], [6.593, 2.695, 23.507], [9.224, 5.989, 23.036], [3.749, 0.884, 21.663], [3.95, 5.971, 23.548], [4.657, 1.604, 15.838], [2.624, 1.079, 23.309], [4.178, 3.596, 16.075], [3.33, 6.158, 12.465], [4.301, 2.605, 12.018], [2.172, 5.122, 14.567], [4.192, 10.172, 16.983], [6.262, 6.5, 11.86], [5.826, 7.799, 19.235], [8.403, 3.868, 15.727], [0.364, 9.504, 13.284], [4.125, 6.403, 16.129], [5.084, 8.454, 15.899], [5.236, 4.015, 13.37], [0.643, 6.051, 12.035], [9.56, 6.387, 15.666], [4.159, 5.572, 14.217], [1.777, 3.124, 15.306], [8.748, 5.3, 13.201], [2.756, 1.02, 18.808], [9.825, 9.653, 14.882], [7.448, 0.343, 13.761], [4.981, 2.44, 19.911], [1.916, 8.356, 11.725], [8.009, 5.848, 11.261]]}, "structure_after_r2SCAN": {"cell_angstrom": [10.5, 10.5, 29.0], "elements": "O O O Si O O O Si Si Si O O O O Si O O O O O O O O O O Si Si O O O Si Si O Si O O Si O O O Si Si Si O Si O O Si O O O O O O O O Si O Si O O Si Si O Si O Si Si O Si O O O Hf O O Hf O O Hf O O O Hf O O Hf Hf Hf O O Hf Hf O O O Hf Hf O O O O O O O Hf O Hf Hf Hf O O O O O O O Hf O O Hf O O Hf O Hf O O O Hf Hf O Hf O O O O O O O O Hf Hf O O Eu O O O Zr O Zr O Eu O O O Zr Eu O O O Eu O O Zr", "tags": "1001110110101101100000101001101011100010000010100111001000101100001101112212211111121222211122112122221221111212122211112211211111112121122221211111111111111111111111", "positions_angstrom": [[8.7, 7.743, 11.139], [8.244, 7.063, 5.084], [1.873, 1.411, 6.903], [3.177, 0.23, 13.648], [2.078, 9.735, 14.184], [2.343, 6.3, 10.068], [1.326, 9.439, 7.172], [5.473, 7.85, 12.306], [9.599, 2.61, 9.538], [7.905, 9.722, 8.379], [7.304, 2.416, 19.045], [9.821, 8.393, 6.362], [6.668, 9.024, 12.357], [8.13, 1.955, 9.846], [4.308, 3.884, 6.292], [10.347, 2.414, 10.975], [5.711, 3.024, 9.91], [9.495, 9.501, 8.709], [7.973, 9.884, 5.168], [5.726, 4.216, 5.569], [7.394, 2.097, 5.436], [3.8, 10.243, 7.397], [8.91, 8.668, 17.231], [7.485, 3.846, 7.485], [7.45, 5.815, 9.321], [7.238, 3.66, 5.872], [0.405, 1.994, 6.652], [0.523, 1.051, 13.109], [4.428, 8.414, 11.178], [1.698, 5.361, 7.639], [2.486, 0.189, 17.395], [2.68, 9.256, 8.02], [3.334, 3.775, 10.443], [3.061, 9.25, 11.076], [7.389, 3.85, 11.63], [7.784, 0.582, 7.498], [1.443, 4.853, 6.108], [3.001, 4.612, 5.598], [3.268, 0.113, 11.98], [8.394, 4.509, 5.094], [8.338, 4.94, 8.343], [3.43, 1.327, 7.293], [1.965, 6.646, 8.578], [0.536, 7.417, 8.635], [7.937, 9.141, 11.258], [4.382, 4.26, 7.896], [9.404, 4.225, 9.37], [0.031, 8.687, 7.765], [7.431, 8.528, 7.341], [2.581, 9.672, 9.601], [8.936, 10.122, 12.068], [3.167, 1.867, 13.847], [0.649, 3.451, 6.016], [0.347, 5.81, 5.305], [7.247, 9.655, 9.855], [4.195, 2.248, 6.205], [9.213, 5.822, 5.62], [9.158, 5.789, 7.247], [6.958, 2.507, 10.818], [9.852, 1.128, 5.772], [4.836, 7.629, 13.775], [10.129, 2.318, 12.631], [8.248, 0.815, 5.944], [3.086, 7.684, 7.959], [8.273, 8.459, 5.925], [10.147, 2.132, 8.048], [1.96, 6.622, 11.599], [4.267, 3.378, 9.229], [3.798, 1.894, 8.765], [7.772, 9.767, 16.978], [0.268, 3.61, 13.394], [6.3, 1.492, 11.903], [8.731, 0.974, 21.479], [4.807, 9.81, 22.18], [8.334, 0.793, 16.759], [3.533, 2.668, 23.378], [5.006, 6.131, 21.867], [2.4, 1.288, 16.201], [9.028, 7.826, 21.114], [0.256, 4.886, 18.354], [2.66, 4.352, 18.323], [6.801, 9.738, 18.314], [6.844, 9.482, 15.662], [2.426, 7.693, 23.124], [8.616, 2.225, 13.274], [0.639, 4.344, 21.684], [4.9, 2.598, 21.837], [7.36, 0.931, 23.016], [-0.031, 6.34, 21.667], [0.559, 7.643, 14.202], [6.297, 7.146, 17.302], [-0.073, 8.151, 16.098], [2.186, 4.347, 22.987], [2.987, 9.648, 23.572], [8.44, 3.894, 21.122], [6.634, 6.94, 20.751], [10.068, 2.542, 21.944], [2.544, 2.881, 19.603], [5.606, 8.079, 22.669], [6.455, 5.918, 23.365], [3.393, 4.251, 21.342], [5.921, 4.316, 21.46], [0.269, 4.043, 16.665], [8.32, 9.452, 22.978], [0.732, 8.288, 22.214], [7.165, 3.919, 13.827], [0.902, 6.318, 19.885], [4.348, 5.073, 17.473], [7.632, 5.78, 16.436], [7.582, 7.552, 22.539], [6.337, 4.33, 17.503], [8.729, 2.601, 23.497], [5.621, 1.641, 17.368], [1.056, 2.677, 23.55], [1.157, 6.102, 23.428], [0.71, 0.685, 22.009], [0.582, 3.19, 19.529], [5.815, 0.837, 19.24], [6.406, 2.165, 14.988], [5.2, 5.604, 19.335], [9.818, 9.781, 21.416], [3.46, 7.721, 21.466], [3.647, 7.714, 18.522], [7.396, 2.517, 16.885], [5.744, 10.488, 23.755], [7.053, 4.381, 19.531], [4.623, 10.476, 14.395], [8.651, 5.12, 18.445], [0.421, 9.31, 19.794], [1.617, 7.988, 18.95], [0.033, 5.673, 13.917], [0.762, 6.874, 17.484], [7.493, 4.244, 22.863], [1.504, 9.38, 17.25], [6.024, 0.869, 21.451], [5.126, 9.577, 20.106], [6.386, 5.529, 14.91], [6.254, 2.683, 23.346], [8.885, 5.977, 22.875], [3.41, 0.871, 21.502], [3.612, 5.959, 23.386], [4.486, 1.634, 15.768], [2.286, 1.067, 23.148], [3.984, 3.616, 15.977], [3.212, 6.121, 12.442], [4.214, 2.512, 11.951], [2.006, 5.15, 14.513], [4.045, 10.245, 17.102], [6.218, 6.514, 11.822], [5.57, 7.8, 19.121], [8.202, 3.905, 15.677], [0.223, 9.513, 13.226], [3.947, 6.37, 16.063], [4.82, 8.483, 15.877], [5.12, 3.99, 13.296], [0.51, 6.079, 12.018], [9.334, 6.466, 15.616], [4.038, 5.534, 14.171], [1.543, 3.096, 15.216], [8.618, 5.334, 13.208], [2.42, 1.078, 18.748], [9.562, 9.658, 14.755], [7.44, 0.319, 13.836], [4.65, 2.454, 19.76], [1.837, 8.336, 11.704], [7.988, 5.877, 11.264]]}, "run_times": ["melt and quench of 2 cells with the learned potential PET-MAD, 64 runs (166 atoms): 3,130 to 5,239 s each on 4 vCPUs (AMD EPYC, Intel Xeon).", "r²SCAN relaxation in VASP, 128 runs (166 atoms): 823 to 12,157 s each on 16 vCPUs (AMD EPYC, Intel Xeon).", "HSE06 single point in VASP, 4 runs (166 atoms): 1,653 to 2,322 s each on 16 vCPUs (AMD EPYC, Intel Xeon)."]}